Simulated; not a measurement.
{"material": "amorphous Ge₂₃P₇Se₃₉S₃₁", "nominal_atomic_percent": {"Ge": 23.0, "P": 7.0, "S": 31.0, "Se": 39.0}, "how_its_cells_were_made": "A learned potential (a NEP) cooled 6 melts of about 100 atoms (starting temperature 1200 K) at 0.7 K/ps, under 0.3 GPa, and another, PET-MAD, annealed them. VASP, in r²SCAN+rVV10 without spin, then relaxed each glass's atoms and volume at 0 K. The melts were cooled under a load, which was chosen to bring six trial glasses near their measured densities. So fast a quench leaves more disorder than a real glass has, and the composition may really crystallise or unmix.", "cell": "Number 5 of 6. One cell's values scatter about the glass's.", "atoms_in_the_cell": {"Ge": 23, "P": 6, "S": 31, "Se": 39}, "structure": {"method": "A learned potential's quench, last relaxed in r²SCAN+rVV10 by our DFT code.", "cubic_cell_side_angstrom": 14.319, "positions_angstrom": {"Ge": [[14.12, 11.47, 12.99], [10.15, 2.9, 6.39], [13.65, 8.32, 3.34], [7.7, 10.97, 2.25], [6.0, 1.45, 11.96], [1.59, 1.58, 8.52], [12.63, 8.64, 11.72], [6.08, 4.34, 2.09], [3.14, 11.71, 6.49], [9.94, 9.46, 9.75], [1.24, 14.2, 0.03], [5.08, 5.9, 4.87], [13.54, 5.46, 2.7], [11.24, 6.24, 9.97], [11.29, 10.59, 4.56], [7.58, 12.67, 11.53], [0.86, 13.29, 11.0], [4.4, 3.32, 13.6], [11.38, 3.96, 12.73], [4.31, 8.43, 6.95], [13.26, 2.69, 8.05], [9.02, 3.84, 3.91], [1.12, 2.59, 1.16]], "P": [[5.03, 9.0, 13.96], [4.95, 0.09, 7.42], [8.76, 2.38, 13.45], [0.01, 10.82, 5.78], [9.43, 11.68, 14.27], [4.12, 11.14, 1.59]], "S": [[11.16, 4.07, 10.44], [13.16, 13.25, 12.01], [5.77, 4.97, 14.3], [12.63, 9.77, 6.28], [13.88, 1.33, 0.16], [8.28, 4.04, 6.05], [4.64, 3.14, 11.38], [4.16, 12.64, 8.27], [6.52, 6.23, 3.19], [9.21, 11.31, 8.66], [4.14, 3.59, 2.92], [12.09, 10.06, 10.1], [7.66, 2.82, 2.47], [9.48, 12.34, 2.03], [5.37, 1.37, 14.13], [6.85, 0.38, 7.62], [1.28, 10.63, 7.38], [10.56, 2.24, 4.3], [10.9, 7.26, 11.96], [8.68, 9.32, 11.63], [8.08, 1.97, 11.44], [4.49, 11.08, 13.8], [4.8, 9.11, 1.81], [8.14, 9.99, 0.31], [0.8, 13.8, 8.84], [0.58, 2.09, 6.6], [8.09, 13.25, 13.64], [0.76, 12.1, 0.57], [0.27, 7.22, 1.67], [3.21, 7.92, 13.57], [5.67, 13.76, 11.04]], "Se": [[13.42, 6.76, 9.07], [12.03, 0.65, 8.34], [7.97, 9.34, 3.96], [3.02, 6.93, 4.3], [6.13, 6.95, 6.71], [11.5, 9.16, 2.71], [9.61, 12.8, 10.25], [0.04, 7.09, 11.18], [13.67, 12.98, 5.76], [0.88, 10.11, 3.86], [13.37, 6.55, 4.86], [4.61, 10.22, 5.39], [5.83, 12.4, 2.45], [13.25, 4.82, 13.73], [9.81, 1.38, 8.13], [0.41, 3.09, 9.91], [2.14, 4.01, 13.87], [2.46, 13.48, 5.07], [3.8, 6.82, 11.74], [2.58, 0.78, 1.75], [2.39, 0.22, 12.27], [4.71, 14.23, 5.19], [11.95, 4.37, 7.04], [0.56, 3.58, 3.22], [10.9, 1.66, 13.14], [2.34, 7.16, 6.53], [9.08, 10.71, 5.47], [3.95, 1.85, 8.44], [9.91, 5.93, 3.38], [9.23, 4.64, 13.49], [11.43, 5.23, 1.64], [1.34, 10.97, 11.25], [2.71, 8.06, 10.06], [9.76, 7.42, 8.47], [12.23, 12.71, 3.94], [4.37, 9.46, 9.07], [12.84, 9.69, 13.8], [4.74, 3.55, 5.04], [6.84, 10.45, 11.18]]}}, "density": {"method": "The volume that VASP's r²SCAN+rVV10 gave after the learned potential's quench.", "known_error": "It was about 4% under the measured density in 32 chalcogenide glasses and films.", "g_per_cm3": 3.35}, "thermal_conductivity": {"method": "Calculated by the harmonic theory of Allen and Feldman, in r²SCAN+rVV10 without spin, by our plane-wave PAW DFT code. That relaxed the cell's atoms again at its volume, to 0.003 eV/Å, and found its force constants by perturbation theory, at 300 eV and Γ. They were interpolated to 4×4×4 wavevectors, with the long-ranged forces of the Born charges. A mode's diffusivity sums its couplings to the others by the heat flux, and we gave that sum's delta function a Gaussian's standard deviation of 0.53 meV, which is four spacings of the lower half of the modes. The modes have Bose–Einstein statistics, and the structure is frozen at every temperature. Anharmonicity, the long free paths of sound waves, any electrons' heat and a film's interfaces are left out.", "known_error": "It usually reads low, and it failed its check on changes. For about 35 chalcogenide glasses and films at room temperature, it gave a median of about 0.75 of the measured value, and 0.6 to 1.15 for eight in ten. Most bulk selenides read about 0.7, as did Ge₂Sb₂Te₅, the best-measured film, while one laboratory's films and two Te-rich glasses mostly read high. It followed the changes among bulk Ge–Ga–Se glasses, but among like tellurides it did worse than assuming none. Other temperatures are unchecked, and many such glasses soften or crystallise below 600 K.", "at_300_k_w_per_m_k": 0.126, "along_x_y_and_z_at_300_k_w_per_m_k": [0.14, 0.125, 0.114], "by_temperature_w_per_m_k": {"100 K": 0.111, "150 K": 0.119, "200 K": 0.123, "250 K": 0.125, "300 K": 0.126, "400 K": 0.128, "500 K": 0.128, "600 K": 0.129}}, "dielectric_response": {"method": "Perturbation theory in r²SCAN+rVV10 by our DFT code, on one shifted k-point, with the ions' part from the harmonic modes at Γ. One soft mode can dominate that part in a cell.", "known_error": "These weren't checked against measurements, and defect levels in a quenched cell's gap can inflate them. In 99 chalcogenide cells the electronic constant was a median 6% above that of a method in VASP, and the static one 9%.", "electronic_dielectric_constant": 5.3, "static_dielectric_constant": 7.15, "mean_born_charges_e": {"Ge": 2.38, "P": 1.63, "S": -1.23, "Se": -0.68}}, "run_times": ["r²SCAN+rVV10 relaxation, perturbation theory with a field and Allen–Feldman sums in our DFT code (99 atoms): 786 s on 16 vCPUs (AMD EPYC)."]}